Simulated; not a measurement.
{"formula": "GdFeCl", "space_group": "P-3m1", "property": "relaxed structure and formation energy", "method": {"name": "r²SCAN+rVV10", "program": "dft", "known_error": "On layered crystals in our tests, it missed measured formation enthalpies by 0.08 eV per atom and volumes by 1.9% on average. Its competing phases and elements may have used any of our builds. Put on one zero, their energies agreed within 0.13 meV per atom in nine of ten, but about one magnetic run in fifty ended in another state."}, "notes": ["A learned potential took the relaxation's first steps, and DFT finished it. No distortion of lower symmetry was looked for, except any that an order of spins or orbitals brings, so the crystal may be unstable against one.", "The hull is built from a list of measured and predicted phases of these elements, in the same method. Most of those were relaxed by a learned potential and then loosely by DFT, which in a few left the potential's cell as it was.", "In our tests the cohesive energies of 22 transition metals missed by 0.4 eV per atom on average, and a compound carries its elements' errors in proportion.", "The states at the Fermi level are averaged over about 0.1 eV.", "Our list of phases has no other structure of this formula, so none was compared.", "Without a U, r²SCAN+rVV10 can turn an insulating oxide or halide with moments into a metal.", "r²SCAN+rVV10 can give a metal moments that are too large, or that the real one lacks, and can choose the wrong order."], "caution": "Some of these results are doubtful; see the notes after them.", "values": {"formation_energy_eV_per_atom": -1.164, "energy_above_hull_meV_per_atom": 58, "cohesive_energy_eV_per_atom": 4.67, "band_gap_eV": 0.0, "states_at_fermi_level_per_eV_per_atom": 0.21, "unenhanced_sommerfeld_coefficient_mJ_per_K2_per_mol_of_atoms": 0.49, "density_g_per_cm3": 6.15, "volume_Å3_per_atom": 22.37, "magnetic_order": "ferrimagnetic", "kind_of_order_is_decided_in_this_method": false, "net_moment_μB_per_formula_unit": 5.92, "dimensions_of_bonding": 2, "is_polar": false, "nearest_neighbours_Å": {"Fe–Fe": 2.23, "Gd–Cl": 2.81}, "neighbours": {"Gd": "3 Cl at 2.81 Å and 6 Fe (3 at 2.96 and 3 at 3.07 Å)", "Fe": "3 Fe at 2.23 Å and 6 Gd (3 at 2.96 and 3 at 3.07 Å)", "Cl": "3 Gd at 2.81 Å"}, "shortest_distances_of_other_pairs_Å": {"Gd–Gd": 3.85}, "lowest_mixture_of_other_formulas": [{"formula": "Gd2Cl3", "space_group": "C2/m", "share_of_atoms": 0.556, "formation_energy_eV_per_atom": -2.192, "structure_is_from": "the Materials Project"}, {"formula": "GdFe3", "space_group": "P6_3/mmc", "share_of_atoms": 0.444, "formation_energy_eV_per_atom": -0.009, "structure_is_by_analogy": true}], "energy_above_that_mixture_meV_per_atom": 58}, "structure": {"cell": {"a": 3.853, "c": 10.443}, "sites": [["Gd", "2c", 0, 0, 0.195], ["Fe", "2d", "1/3", "2/3", 0.0082], ["Cl", "2d", "1/3", "2/3", 0.6399]], "relaxed_in": "r²SCAN+rVV10", "before_relaxation": {"source": "a calculated one, made by putting other elements into a structure from the Materials Project or the Crystallography Open Database and relaxing it with the learned potential PET-OMat", "space_group": "P-3m1", "cell": {"a": 3.881, "c": 11.236}, "sites": [["Gd", "2c", 0, 0, 0.1796], ["Fe", "2d", "1/3", "2/3", 0.0099], ["Cl", "2d", "1/3", "2/3", 0.665]]}}, "notes_on_the_results": {"notes": ["Through its 3 Cl, Gd shares corners with 6 Gd (Gd–Cl–Gd 86°). That count leaves out Fe.", "The strongest bonds, judged by their lengths, form layers, and the shortest contact between those is Cl–Cl at 3.67 Å.", "The formation energy is relative to ferromagnetic hcp Gd, ferromagnetic bcc Fe and Cl₂ molecules.", "The magnetic order is undecided, since the lowest states are too close to rank with confidence.", "Its electrons could fill whole bands, but these overlap the next by at least 0.78 eV."]}, "run_times": {"relaxation_and_ground_state": ["r²SCAN+rVV10 single point, 18 runs (6 atoms, spin-polarised): from 9 s to 50 s (both of those: 243 k-points, light settings) on 4 vCPUs (Intel Xeon), summing to 5.5 min.", "r²SCAN+rVV10 single point, 14 runs (12 atoms, spin-polarised, light settings): from 7 s (162 k-points) to 16 s (200 k-points) on 16 vCPUs (Intel Xeon), summing to 2.8 min.", "r²SCAN+rVV10 relaxation, 9 runs (spin-polarised): from 9 s (6 atoms, 400 k-points, 2 steps) to 40 s (12 atoms, 200 k-points, 7 steps) on 16 vCPUs (Intel Xeon), summing to 3.3 min.", "r²SCAN+rVV10 single point (6 atoms, 243 k-points, spin-polarised, light settings): 85 s on 4 vCPUs (Intel Xeon).", "r²SCAN+rVV10 single point with band energies (6 atoms, 882 k-points, bands at 235 k-points, spin-polarised): 22 s on 16 vCPUs (Intel Xeon).", "Together these used 2.2 vCPU-hours."]}}